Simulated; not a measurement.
{"reaction": "[Cd(C₂H₇O₇P₂)(H₂O)₄]⁺ ⇌ [Cd(C₂H₆O₇P₂)(H₂O)₄] + H⁺", "what": "Loss of a proton from Cd(II) with 1 × 1-hydroxyethane-1,1-diphosphonate, at a net charge of +1", "ligand": {"name": "1-hydroxyethane-1,1-diphosphonate", "as_a_neutral_molecule": "C₂H₈O₇P₂", "SMILES_without_its_movable_protons,_and_with_its_donors_numbered": "[O-:1]P([O-:2])(=[O:3])C(C)([O-:7])P([O-:4])([O-:5])=[O:6]"}, "about": "An equilibrium in water at 25 °C and infinite dilution, of the sort that decides what wet etches, cleans and polishes dissolve and keep in solution. A complex here has one central atom, and is given in its lowest form found, with whatever number of bound waters that has. Ions and ligands are crossed to fill series, so many of these species would really precipitate, polymerise or react further, or form too slowly to be seen, and none of that is considered.", "series": ["Loss of a proton from M(II) with 1 × 1-hydroxyethane-1,1-diphosphonate, at a net charge of +1", "Loss of a proton from Cd(II) with 1 × L, at a net charge of +1", "Loss of a proton from Cd(II) with n × 1-hydroxyethane-1,1-diphosphonate, at a net charge of +3 − 2n", "Loss of a proton from Cd(II) with 1 × 1-hydroxyethane-1,1-diphosphonate, at a net charge of q"], "method": {"solvent": "There are two models of the water, both inside a continuum. The fuller one gives each solute 12 explicit outer waters, beyond any that are bound to its centre. The other has no outer waters. The continuum has no hydrogen bonds, and hydrates small or highly charged ions too weakly, so without outer waters a reaction that neutralises charge is often too favourable by many powers of ten.", "structures": "The learned potential OrbMol-v2, with a cheap continuum and corrections from DFT, searched the number of bound waters, the donors, the protons' places, the shape and the conformation. The lowest forms were then relaxed in B3LYP-D4 by PySCF, in C-PCM water with SMD's radii, with def2-SVP on H to F, def2-TZVP on heavier atoms (less the main groups' f functions), and diffuse functions on N, chalcogens and halogens. They were ranked by their free energy in ωB97M-V, the main method, less 8 kJ/mol for each bound water, which is our estimate of its gain from outer waters. The lowest was given outer waters, as were any close second and any likely form with one or two more bound waters, which may last only among outer ones. The lowest of those was then taken, by that method and the potential's vibrations, or by DFT's own where those were in doubt. It's used in every method. The model with no outer waters uses the form from which that cluster was begun, which needn't be its own lowest. Except under its clusters, a species is described below as it is with no outer waters.", "outer_waters": "The learned potential searched about 250 arrangements of the outer waters on that form, and B3LYP-D4 relaxed the whole of the likeliest cluster in which the solute keeps its protons and ligands. Its vibrations are from one-sided differences of DFT's forces, less the potential's estimate of their anharmonic error. A solute X has the chemical potential of X(H₂O)₁₂, less that of (H₂O)₁₂ at a twelfth of the liquid's concentration. One minimum so stands for the liquid's many arrangements. Bound waters may come off as it relaxes, which leaves more than 12 outer ones, and those further ones are subtracted at water's own chemical potential. The solute's conformation isn't searched again among the waters, so it may keep an inner hydrogen bond that they would really open. A free ligand, or an ion with only water's ligands, usually has the mean of two or three independent searches. Any CCSD(T) value with outer waters is ωB97M-V's, plus what CCSD(T) changes in the reaction without them, in which each proton is for this counted as H₃O⁺ less H₂O. There is none if a species has another form among the waters.", "free_energies": "All methods share the terms for nuclear motion: a rigid rotor with B3LYP-D4's unscaled harmonic vibrations, from differences of its forces, with Grimme's free-rotor entropy for modes under about 100 cm⁻¹. Small imaginary wavenumbers, which waters' nearly free turns often give, count as real. The terms include the spin's multiplicity and the symmetry number, which for a complex and its clusters is that of its donors on the nearest ideal polyhedron, halved if it's chiral and its ligand isn't. A linear complex has the whole molecule's, if that is larger. Other forms, conformers and orbital degeneracy aren't counted. Solutes are at 1 mol/L, and water is the pure liquid.", "energies": "Final energies are single points by PySCF, in the def2-TZVPD basis with density fitting, in SMD's continuum of water at 25 °C, with SMD18's radii for Br and I and at least 2 Å for each metal. Elements past Kr have def2's scalar-relativistic core potentials, and there is no other relativity, no spin–orbit coupling and no counterpoise correction. The second continuum is C-PCM, with 1.2 times the van der Waals radii (1.32 Å for H, and at least 2.4 Å for metals) and no surface tensions. The values in a vacuum are on the same structures. There most ions with two or more negative charges don't bind their last electrons, which only the basis holds in.", "water": "With outer waters, a water molecule's chemical potential is the step from (H₂O)₁₂ to (H₂O)₁₃, by the means of about 16 searches of each. Without them, it's that of one molecule in the continuum, at 55.34 mol/L.", "protons": "With outer waters, the proton's chemical potential is calculated, as the step from (H₂O)₁₂ to H⁺(H₂O)₁₂. Without them it isn't calculated: its hydration free energy is −1112.5 kJ/mol, which Tissandier and colleagues derived from measurements (as given by Kelly, Cramer and Truhlar, J. Phys. Chem. B 111, 408).", "properties": "Charges, spins and Wiberg's bond orders are of ωB97M-V's orbitals in SMD, in intrinsic atomic orbitals that are built on the free atoms' Hartree–Fock orbitals. The frontier levels are that calculation's too, where the lowest empty one is often a diffuse state, and the dipole is about the centre of mass.", "tests": "Of 464 species that were searched again with twice the starts, 13 came out over 14 kJ/mol lower with outer waters, which is 2.5 powers of ten in a constant, and 13 as much higher. The largest fall was 25 kJ/mol. Of 925 searches of outer waters on ions that had several, 1 ended over 25 kJ/mol above their middle one, or the lower of two. Such a stray is left out, but wouldn't be noticed in a complex with a ligand, which nearly always has only one. In 189 reactions with no outer waters, ωB97M-V/def2-QZVPPD was 2.9 kJ/mol from the main method on average (4.2% of their free energies' mean size). In 189 reactions with no outer waters, ωB97M-V by Psi4 was 0.9 kJ/mol from the main method on average (1.3% of their free energies' mean size).", "runs": "The runs below include those on rival forms, whose warnings needn't apply to the forms that are used."}, "results": [{"model": "with 12 outer waters", "equation": "[Cd(C₂H₇O₇P₂)(H₂O)₄]⁺ ⇌ [Cd(C₂H₆O₇P₂)(H₂O)₄] + H⁺", "known_error": "Against 183 pKa values of complexes and oxoacids that were measured, or follow from measured constants, ωB97M-V's values with 12 outer waters were 1.6 powers of ten off on average (26% of their mean size), with a mean error of −0.3. The other methods' average misses were: PBE0-D3(BJ) 2.2, r²SCAN-D4 2.6, CCSD(T) 2.1 (on 81). Between like-charged cases that differ only in the ion or the ligand, the 1548 changes were off by 55% of their measured mean size, and 90% of the 1221 of a power of ten or more had the right sign. Within one oxidation state, the 563 changes were off by 80% of their measured mean size, and 85% of the 362 of a power of ten or more had the right sign. The check of ωB97M-V, whose marks were 2 powers of ten, 50% and 85%, was missed. For the 50 with this case's charges, the mean error was −0.1, with a standard deviation of 2.5. For the 7 with this ion, the mean error was −0.4, with a standard deviation of 1.8. For the 4 with this ligand, the mean error was +0.4.", "scatter": "Independent searches of one solute's outer waters scatter by about 6 kJ/mol, which here is a standard deviation of about 1.4 in the value.", "pKa": {"ωB97M-V": -3.0, "PBE0-D3(BJ)": -3.1, "r²SCAN-D4": -4.1}, "agreement": "The 3 methods agree in sign, and span 1.1, or 37% of ωB97M-V's value. They share the structures and the model of the water, whose errors aren't in that spread."}, {"model": "with no outer waters", "equation": "[Cd(C₂H₇O₇P₂)(H₂O)₄]⁺ ⇌ [Cd(C₂H₆O₇P₂)(H₂O)₄] + H⁺", "known_error": "Against 184 pKa values of complexes and oxoacids that were measured, or follow from measured constants, ωB97M-V's values with no outer waters were 3.7 powers of ten off on average (61% of their mean size), with a mean error of −1.6. The other methods' average misses were: PBE0-D3(BJ) 3.7, r²SCAN-D4 3.6, LC-ωPBE-D3(BJ) 3.8, CCSD(T) 4.3 (on 98). Between like-charged cases that differ only in the ion or the ligand, the 1583 changes were off by 91% of their measured mean size, and 87% of the 1256 of a power of ten or more had the right sign. Within one oxidation state, the 564 changes were off by 118% of their measured mean size, and 85% of the 363 of a power of ten or more had the right sign. The check of ωB97M-V, whose marks were 2 powers of ten, 50% and 85%, was missed. For the 50 with this case's charges, the mean error was −2.6, with a standard deviation of 3.1. For the 7 with this ion, the mean error was +0.0, with a standard deviation of 1.5. For the 4 with this ligand, the mean error was +0.4.", "pKa": {"ωB97M-V": -5.0, "PBE0-D3(BJ)": -1.7, "r²SCAN-D4": -3.7, "LC-ωPBE-D3(BJ)": -1.9}, "agreement": "The 4 methods agree in sign, and span 3.3, or 66% of ωB97M-V's value. They share the structures and the model of the water, whose errors aren't in that spread.", "in_another_continuum": {"ωB97M-V in C-PCM": -6.1}}], "free_energy's_parts_kJ_per_mol": {"ωB97M-V energy in a vacuum": 925.3, "ωB97M-V SMD solvation": 205.0, "the protons' cited hydration": -1112.5, "B3LYP-D4 nuclear motion, with spin and symmetry": -46.1, "total with no outer waters": -28.3, "ωB97M-V change to the model with outer waters": 11.3, "total with 12 outer waters": -17.0}, "species": [{"species": "[Cd(C₂H₇O₇P₂)(H₂O)₄]⁺", "spin": "singlet", "coordination_number": 6, "shape": "octahedral", "opposite_each_other": ["H₂O and H₂O", "H₂O and alcohol OH of C₂H₇O₇P₂", "H₂O and phosphoryl O of C₂H₇O₇P₂"], "bonds_to_the_centre": [{"donor": "phosphoryl O of C₂H₇O₇P₂", "B3LYP-D4_lengths_Å": [2.27], "ωB97M-V_bond_orders": [0.12]}, {"donor": "alcohol OH of C₂H₇O₇P₂", "B3LYP-D4_lengths_Å": [2.457], "ωB97M-V_bond_orders": [0.07]}, {"donor": "H₂O", "B3LYP-D4_lengths_Å": [2.303, 2.314, 2.328, 2.357], "ωB97M-V_bond_orders": [0.12, 0.11, 0.11, 0.11]}], "ωB97M-V_charges_e": {"Cd": 1.6, "C₂H₇O₇P₂": -0.76, "H₂O, on average": 0.04}, "the_ligands'_movable_protons_are_on": {"phosphoryl O": 3, "alcohol O, bound to the centre": 1}, "most_positive_proton": {"on": "O", "ωB97M-V_charge_e": 0.448, "B3LYP-D4_bond_length_Å": 0.974}, "ωB97M-V_levels_eV": {"highest filled": -10.22, "lowest empty": 0.305}, "ωB97M-V_dipole_D": 24.61, "ωB97M-V_SMD_solvation_energy_kJ_per_mol": -435.3, "B3LYP-D4_zero_point_energy_kJ_per_mol": 567.6, "symmetry_number": 1, "searched": {"relaxations by the learned potential": 308, "constitutions ranked by DFT": 32, "forms that DFT began to relax": 9}, "other_forms": [{"form": "[Cd(C₂H₇O₇P₂)(H₂O)₅]⁺", "spin": "singlet", "shape": "octahedral", "donors": {"phosphoryl O of C₂H₇O₇P₂": 1, "H₂O": 5}, "the_ligands'_movable_protons_are_on": {"phosphoryl O": 3, "alcohol O": 1}, "free_energy_above_it_with_no_outer_waters_kJ_per_mol": {"ωB97M-V": 6.0, "PBE0-D3(BJ)": 5.7, "r²SCAN-D4": 2.6, "LC-ωPBE-D3(BJ)": 9.5}}, {"form": "[Cd(C₂H₇O₇P₂)(H₂O)₃]⁺", "spin": "singlet", "shape": "octahedral", "donors": {"phosphoryl O of C₂H₇O₇P₂": 2, "alcohol OH of C₂H₇O₇P₂": 1, "H₂O": 3}, "the_ligands'_movable_protons_are_on": {"phosphoryl O": 3, "alcohol O, bound to the centre": 1}, "free_energy_above_it_with_no_outer_waters_kJ_per_mol": {"ωB97M-V": -3.0, "PBE0-D3(BJ)": -0.8, "r²SCAN-D4": 0.7, "LC-ωPBE-D3(BJ)": -5.9}}], "B3LYP-D4_harmonic_wavenumbers_cm⁻¹": "34 38 50 58 60 65 68 73 76 92 100 118 128 157 162 188 206 217 229 235 242 249 265 268 274 290 296 305 313 324 359 366 385 403 407 412 426 432 451 470 485 506 528 531 533 539 624 698 722 790 834 858 878 907 926 984 1022 1054 1083 1113 1123 1161 1199 1232 1322 1388 1435 1449 1575 1576 1588 1589 3048 3109 3137 3154 3298 3626 3739 3743 3748 3748 3749 3801 3804 3824 3824", "B3LYP-D4_atoms_Å": "Cd 0.000 0.000 0.000; O 3.632 1.294 3.829; P 3.322 1.434 2.293; O 3.570 0.232 1.459; O 4.251 2.661 1.918; C 1.562 1.993 2.224; C 1.409 3.391 2.823; O 1.192 1.980 0.832; P 0.529 0.736 3.138; O 0.297 -0.429 2.209; O -0.923 1.415 3.296; O 1.186 0.491 4.463; H 1.690 3.397 3.885; H 0.361 3.713 2.736; H 2.046 4.107 2.285; O -0.050 1.057 -2.074; O -1.114 -1.909 -0.684; O 2.071 -0.903 -0.446; O -2.021 1.031 0.641; H 2.834 0.926 4.316; H 4.491 2.722 0.976; H 0.695 2.788 0.623; H -1.002 2.103 3.980; H 0.435 1.899 -2.064; H -0.950 1.287 -2.360; H -0.727 -2.304 -1.483; H -2.045 -1.742 -0.907; H 2.407 -0.639 -1.318; H 2.681 -0.484 0.218; H -2.205 1.833 0.126; H -1.900 1.335 1.562", "forms_compared_with_outer_waters": {"about": "Each is from its own search, and as DFT left it. Their free energies are by ωB97M-V and the learned potential's vibrations, and are unsure by about 10 kJ/mol. ", "forms": [{"form": "[Cd(C₂H₇O₇P₂)(H₂O)₄]⁺", "spin": "singlet", "shape": "octahedral", "donors": {"alcohol OH of C₂H₇O₇P₂": 1, "phosphoryl O of C₂H₇O₇P₂": 1, "H₂O": 4}, "the_ligands'_movable_protons_are_on": {"phosphoryl O": 3, "alcohol O, bound to the centre": 1}, "free_energy_kJ_per_mol": 0}, {"form": "[Cd(C₂H₇O₇P₂)(H₂O)₅]⁺", "spin": "singlet", "shape": "octahedral", "donors": {"phosphoryl O of C₂H₇O₇P₂": 1, "H₂O": 5}, "the_ligands'_movable_protons_are_on": {"phosphoryl O": 3, "alcohol O": 1}, "free_energy_kJ_per_mol": 4}, {"form": "[Cd(C₂H₇O₇P₂)(H₂O)₆]⁺", "spin": "singlet", "shape": "capped trigonal prismatic", "donors": {"phosphoryl O of C₂H₇O₇P₂": 1, "H₂O": 6}, "the_ligands'_movable_protons_are_on": {"phosphoryl O": 3, "alcohol O": 1}, "free_energy_kJ_per_mol": 27}]}, "its_clusters_with_outer_waters": [{"hydrogen_bonds_given_to_the_outer_waters": 9, "hydrogen_bonds_taken_from_them": 5, "ωB97M-V_charge_on_them_e": 0.47, "B3LYP-D4_bonds_to_the_centre_Å": {"phosphoryl O of C₂H₇O₇P₂": [2.274], "alcohol OH of C₂H₇O₇P₂": [2.417], "H₂O": [2.292, 2.319, 2.351, 2.382]}, "ωB97M-V_chemical_potential_less_that_with_no_outer_waters_kJ_per_mol": -49.3}], "the_first_cluster's_B3LYP-D4_atoms_Å": "Cd 0.000 0.000 0.000; O 4.878 0.429 2.383; P 4.143 0.570 0.987; O 3.768 -0.736 0.362; O 5.150 1.414 0.160; C 2.638 1.581 1.335; C 3.024 3.008 1.728; O 1.845 1.555 0.144; P 1.652 0.761 2.683; O 0.886 -0.384 2.059; O 0.565 1.833 3.123; O 2.611 0.419 3.798; H 3.603 3.013 2.661; H 2.118 3.611 1.875; H 3.633 3.470 0.938; O -0.473 0.889 -2.124; O -1.726 -1.508 -0.023; O 1.570 -1.331 -1.069; O -1.300 1.757 0.948; H 4.204 0.318 3.114; H 5.061 1.446 -0.895; H 1.798 2.450 -0.290; H 0.855 2.595 3.737; H 0.350 0.880 -2.644; H -0.723 1.836 -1.978; H -2.040 -1.507 -0.963; H -2.448 -1.076 0.501; H 1.687 -0.930 -1.963; H 2.399 -1.102 -0.571; H -1.280 2.482 0.276; H -0.788 2.062 1.724; O -1.035 3.382 -1.220; H -1.614 4.068 -1.585; H -0.112 3.737 -1.248; O 4.567 -0.894 -3.413; H 4.701 -1.595 -2.712; H 5.051 -1.192 -4.198; O 2.381 -3.972 -1.437; H 1.946 -3.094 -1.342; H 2.116 -4.291 -2.313; O 4.835 -2.608 -1.374; H 4.583 -1.954 -0.684; H 4.050 -3.201 -1.428; O 1.621 3.809 -1.253; H 2.028 3.477 -2.095; H 2.135 4.584 -0.982; O 1.260 3.715 4.754; H 1.544 4.516 4.287; H 2.089 3.326 5.138; O 3.371 2.273 5.651; H 4.251 2.599 5.407; H 3.163 1.570 4.987; O 1.992 -0.062 -3.502; H 1.534 -0.436 -4.271; H 2.927 -0.395 -3.562; O -3.396 0.028 1.486; H -2.783 0.782 1.332; H -4.237 0.295 1.086; O 5.057 1.552 -2.326; H 4.969 0.651 -2.729; H 4.273 2.044 -2.667; O 2.724 2.606 -3.391; H 2.777 3.030 -4.261; H 2.352 1.705 -3.547; O -2.335 -1.113 -2.655; H -1.971 -1.768 -3.271; H -1.688 -0.373 -2.652"}, {"species": "[Cd(C₂H₆O₇P₂)(H₂O)₄]", "spin": "singlet", "coordination_number": 6, "shape": "octahedral", "opposite_each_other": ["H₂O and H₂O", "H₂O and phosphoryl O of C₂H₆O₇P₂", "H₂O and phosphoryl O of C₂H₆O₇P₂"], "bonds_to_the_centre": [{"donor": "phosphoryl O of C₂H₆O₇P₂", "B3LYP-D4_lengths_Å": [2.312, 2.328], "ωB97M-V_bond_orders": [0.11, 0.11]}, {"donor": "H₂O", "B3LYP-D4_lengths_Å": [2.335, 2.347, 2.347, 2.351], "ωB97M-V_bond_orders": [0.11, 0.1, 0.11, 0.11]}], "ωB97M-V_charges_e": {"Cd": 1.59, "C₂H₆O₇P₂": -1.68, "H₂O, on average": 0.02}, "the_ligands'_movable_protons_are_on": {"phosphoryl O": 2, "alcohol O": 1}, "most_positive_proton": {"on": "O", "ωB97M-V_charge_e": 0.433, "B3LYP-D4_bond_length_Å": 0.973}, "ωB97M-V_levels_eV": {"highest filled": -9.692, "lowest empty": 0.439}, "ωB97M-V_dipole_D": 15.86, "ωB97M-V_SMD_solvation_energy_kJ_per_mol": -230.3, "B3LYP-D4_zero_point_energy_kJ_per_mol": 537.4, "symmetry_number": 2, "searched": {"relaxations by the learned potential": 924, "constitutions ranked by DFT": 90, "forms that DFT began to relax": 17}, "other_forms": [{"form": "[Cd(C₂H₆O₇P₂)(H₂O)₅]", "spin": "singlet", "shape": "octahedral", "donors": {"phosphoryl O of C₂H₆O₇P₂": 1, "H₂O": 5}, "the_ligands'_movable_protons_are_on": {"phosphoryl O": 2, "alcohol O": 1}, "free_energy_above_it_with_no_outer_waters_kJ_per_mol": {"ωB97M-V": 15.1, "PBE0-D3(BJ)": 11.5, "r²SCAN-D4": 10.6, "LC-ωPBE-D3(BJ)": 15.8}}, {"form": "[Cd(C₂H₆O₇P₂)(H₂O)₃]", "spin": "singlet", "shape": "trigonal bipyramidal", "donors": {"phosphoryl O of C₂H₆O₇P₂": 2, "H₂O": 3}, "the_ligands'_movable_protons_are_on": {"phosphoryl O": 2, "alcohol O": 1}, "free_energy_above_it_with_no_outer_waters_kJ_per_mol": {"ωB97M-V": 7.0, "PBE0-D3(BJ)": 4.3, "r²SCAN-D4": 12.0, "LC-ωPBE-D3(BJ)": 1.1}}], "B3LYP-D4_harmonic_wavenumbers_cm⁻¹": "28 36 43 50 61 64 68 76 78 103 111 130 142 156 172 184 199 213 222 237 245 251 263 276 280 292 302 310 325 339 388 394 399 407 410 420 447 454 462 494 499 511 517 534 544 550 623 786 831 838 880 905 925 973 984 1032 1055 1077 1116 1134 1158 1164 1328 1385 1433 1448 1572 1577 1594 1598 3044 3130 3147 3229 3260 3694 3743 3747 3748 3750 3800 3803 3822 3825", "B3LYP-D4_atoms_Å": "Cd 0.000 0.000 0.000; O -0.842 1.501 1.567; P 0.069 2.624 2.017; O -0.536 3.304 3.341; O 1.498 2.276 2.334; C 0.108 3.941 0.706; C -0.977 5.000 0.892; O 1.387 4.593 0.763; P -0.044 3.142 -0.966; O -1.478 2.946 -1.370; O 0.558 4.257 -1.961; O 0.842 1.910 -0.995; H -0.808 5.543 1.833; H -0.952 5.721 0.062; H -1.974 4.539 0.923; O -1.915 0.303 -1.324; O 0.906 -1.474 -1.568; O 1.962 -0.154 1.286; O -1.017 -1.781 1.140; H -1.502 3.424 3.335; H 2.042 3.948 1.084; H 1.471 4.520 -1.747; H -2.720 0.080 -0.831; H -1.913 1.296 -1.406; H 0.218 -1.967 -2.045; H 1.465 -2.155 -1.159; H 2.751 -0.156 0.722; H 1.951 0.736 1.732; H -1.378 -1.486 1.992; H -0.375 -2.474 1.367", "forms_compared_with_outer_waters": {"about": "Each is from its own search, and as DFT left it. Their free energies are by ωB97M-V and the learned potential's vibrations, and are unsure by about 10 kJ/mol. ", "forms": [{"form": "[Cd(C₂H₆O₇P₂)(H₂O)₄]", "spin": "singlet", "shape": "octahedral", "donors": {"phosphoryl O of C₂H₆O₇P₂": 2, "H₂O": 4}, "the_ligands'_movable_protons_are_on": {"phosphoryl O": 2, "alcohol O": 1}, "free_energy_kJ_per_mol": 0}, {"form": "[Cd(C₂H₆O₇P₂)(H₂O)₅]", "spin": "singlet", "shape": "octahedral", "donors": {"phosphoryl O of C₂H₆O₇P₂": 1, "H₂O": 5}, "the_ligands'_movable_protons_are_on": {"phosphoryl O": 2, "alcohol O": 1}, "free_energy_kJ_per_mol": 16}]}, "its_clusters_with_outer_waters": [{"hydrogen_bonds_given_to_the_outer_waters": 8, "hydrogen_bonds_taken_from_them": 8, "ωB97M-V_charge_on_them_e": 0.14, "B3LYP-D4_bonds_to_the_centre_Å": {"phosphoryl O of C₂H₆O₇P₂": [2.312, 2.315], "H₂O": [2.318, 2.329, 2.35, 2.392]}, "ωB97M-V_chemical_potential_less_that_with_no_outer_waters_kJ_per_mol": -45.0}], "the_first_cluster's_B3LYP-D4_atoms_Å": "Cd 0.000 0.000 0.000; O -0.971 1.470 1.501; P -0.197 2.628 2.110; O -1.067 3.300 3.240; O 1.162 2.276 2.678; C 0.133 3.915 0.794; C -0.692 5.185 1.001; O 1.532 4.255 0.861; P -0.182 3.203 -0.892; O -1.655 3.011 -1.145; O 0.333 4.317 -1.905; O 0.676 1.951 -1.041; H -0.451 5.631 1.975; H -0.460 5.915 0.211; H -1.767 4.969 0.972; O -1.962 0.306 -1.333; O 1.077 -1.419 -1.483; O 1.934 0.003 1.335; O -0.996 -1.844 1.014; H -2.085 3.275 3.091; H 1.964 3.602 1.445; H 1.324 4.495 -1.875; H -2.705 -0.080 -0.813; H -2.046 1.291 -1.315; H 0.440 -1.514 -2.234; H 1.108 -2.287 -1.019; H 2.760 0.104 0.786; H 1.836 0.828 1.866; H -0.947 -1.744 2.008; H -0.432 -2.615 0.774; O -1.091 -1.388 3.646; H -1.864 -0.794 3.524; H -0.366 -0.800 3.968; O -3.562 -1.125 0.379; H -2.724 -1.606 0.579; H -4.199 -1.797 0.094; O 2.126 -2.460 2.516; H 2.049 -1.533 2.180; H 1.427 -2.536 3.184; O 0.928 0.269 4.598; H 1.053 1.004 3.952; H 1.773 -0.207 4.593; O -0.872 -1.196 -3.374; H -1.390 -0.645 -2.742; H -1.438 -1.956 -3.575; O -3.110 0.386 2.733; H -3.521 -0.151 2.025; H -2.321 0.781 2.281; O -3.907 3.648 0.210; H -3.069 3.423 -0.268; H -4.585 3.081 -0.187; O 1.021 -3.551 0.276; H 1.094 -4.513 0.199; H 1.518 -3.291 1.095; O -3.605 3.126 2.866; H -3.670 2.145 2.901; H -3.746 3.339 1.906; O 2.934 4.682 -1.568; H 3.204 3.761 -1.790; H 2.726 4.640 -0.612; O 3.149 1.943 -2.033; H 3.146 1.656 -2.959; H 2.199 1.911 -1.735; O 4.115 0.170 -0.208; H 4.884 0.560 0.234; H 3.861 0.819 -0.912"}], "run_times": ["a search by a learned potential (OrbMol-v2, with a cheap continuum), with single points and forces by B3LYP-D4 in C-PCM water in PySCF, 3 runs (33 to 37 atoms): 1,175 to 2,312 s each on 16 vCPUs (AMD EPYC, Intel Xeon).", "relaxation of the likeliest forms by B3LYP-D4 in C-PCM water, in PySCF, 4 runs (33 to 37 atoms): 569 to 3,619 s each on 16 vCPUs (AMD EPYC, Intel Xeon).", "a search by a learned potential (OrbMol-v2, with a cheap continuum), with single points by B3LYP-D4 in C-PCM water in PySCF (3 atoms): 18 s on 8 vCPUs (AMD EPYC).", "relaxation of the likeliest forms by B3LYP-D4 in C-PCM water, in PySCF (3 atoms): 17 s on 4 vCPUs (AMD EPYC).", "vibrations by B3LYP-D4 in C-PCM water, in PySCF (3 atoms): 5 s on 4 vCPUs (AMD EPYC).", "def2-TZVPD single points in PySCF, in four functionals in SMD water, and in ωB97M-V also in C-PCM and a vacuum (3 atoms): 11 s on 4 vCPUs (AMD EPYC).", "def2-TZVPD single points in PySCF, in four functionals in SMD water, and in ωB97M-V also in C-PCM and a vacuum, 8 runs (27 to 34 atoms): 914 to 2,680 s each on 8 vCPUs (AMD EPYC, Intel Xeon).", "def2-TZVPD single points in PySCF, in four functionals in SMD water, and in ωB97M-V also in C-PCM and a vacuum (37 atoms): 977 s on 16 vCPUs (AMD EPYC).", "vibrations by B3LYP-D4 in C-PCM water, in PySCF, 4 runs (30 to 34 atoms): 1,326 to 1,763 s each on 32 vCPUs (AMD EPYC, Intel Xeon).", "vibrations by B3LYP-D4 in C-PCM water, in PySCF, 2 runs (27 to 28 atoms): 1,350 to 1,930 s each on 16 vCPUs (AMD EPYC).", "a search for forms with more bound waters by a learned potential (OrbMol-v2, with a cheap continuum), with single points by B3LYP-D4 in C-PCM water in PySCF, 2 runs (36 to 37 atoms): 100 to 149 s each on 16 vCPUs (AMD EPYC, Intel Xeon).", "a search of outer waters by a learned potential (OrbMol-v2, with a cheap continuum), 6 runs (66 to 73 atoms): 870 to 2,154 s each on 32 vCPUs (AMD EPYC, Intel Xeon).", "relaxation with outer waters by B3LYP-D4 in C-PCM water, in PySCF, 6 runs (66 to 73 atoms): 1,208 to 2,152 s each on 32 vCPUs (AMD EPYC, Intel Xeon).", "def2-TZVPD single points in PySCF, in three functionals in SMD water, 6 runs (66 to 73 atoms): 931 to 1,422 s each on 60 vCPUs (Intel Xeon).", "vibrations with outer waters by B3LYP-D4 in C-PCM water, in PySCF, 10 runs (66 to 67 atoms): 2,497 to 6,534 s each on 32 vCPUs (AMD EPYC, Intel Xeon).", "a search by a learned potential (OrbMol-v2, with a cheap continuum), with single points by B3LYP-D4 in C-PCM water in PySCF (33 atoms): 1,051 s on 16 vCPUs (Intel Xeon)."]}